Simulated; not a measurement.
{"material": "Al(001) on Ti-ended Ti₂AlC(0001) (211 MAX structure)", "family": "metal films on ceramics with which they would react", "design": {"metal": "Al(001)", "substrate": "Ti2AlC(0001):Ti"}, "interface": "Al(001) on Ti-ended Ti₂AlC(0001) (211 MAX structure)", "metal_structure": "fcc", "model": "A clean film on a clean face, at 0 K. It is strained to a common cell with at least six of its atoms to a layer, and never to a smaller one or a multiple of that, even where the two lattices match, so it usually meets the face at many different sites. The work of adhesion is the work to part them, or twice the metal's surface energy if that is less. The contact angle follows from it by the Young–Dupré equation.", "method": "r²SCAN+rVV10 with PAW at 450 eV, in the DFT code. The learned potential PET-MAD searched for the face's reconstruction and the film's placing, and DFT relaxed the lowest that it found, with the ceramic's lower half held and the film's outer layers rigid. There is no dipole correction. Each material's crystal and surface energy, and an insulator's band edges, were calculated once beforehand, and aren't among this design's timed runs.", "check_against_measurements": {"summary": "This method failed its check. On 45 pairs that would react, changes in the work of adhesion were 1.3 J/m² from those of liquid drops, mostly read at second hand, where 0.45 was allowed and predicting none gives 0.94. Under half of the large changes had the right sign. The drops' works were divided by 0.78, for temperature. A real drop lies on the products of its reaction, while this film lies on the unreacted crystal. The angle was not scored, and the height and any barrier are unchecked.", "properties": {}}, "warnings": ["This face's ending names its highest atoms, or an ionic crystal's highest cation, which needn't make up its whole outer plane."], "caution": "Some of these results are doubtful; see the notes after them.", "work_of_adhesion_J_per_m2": 2.39, "work_to_part_J_per_m2": 4.06, "work_to_part_before_sides_relax_J_per_m2": 4.12, "work_to_part_by_PET_MAD_J_per_m2": 3.84, "given_back_as_sides_relax_J_per_m2": {"film": 0.03, "ceramic": 0.03}, "contact_angle_degrees": 0, "metal_surface_energy_J_per_m2": 1.2, "ceramic_surface_energy_mean_of_both_faces_J_per_m2": 2.33, "first_layer_above_highest_ceramic_atom_angstrom": 2.24, "first_layer_to_nearest_ceramic_atom": {"Al–Al": {"least_angstrom": 7.0, "mean_angstrom": 7.01, "film_atoms": 12, "film_atoms_near_the_least": 12, "near_means_within_angstrom": 0.35}, "Al–Ti": {"least_angstrom": 2.69, "mean_angstrom": 2.73, "film_atoms": 12, "film_atoms_near_the_least": 12, "near_means_within_angstrom": 0.35}, "Al–C": {"least_angstrom": 3.5, "mean_angstrom": 3.63, "film_atoms": 12, "film_atoms_near_the_least": 12, "near_means_within_angstrom": 0.35}}, "in_the_top_angstrom_of_a_cell_of_the_bare_face": "1 Ti", "area_angstrom2": 88.6, "film_principal_strains": [-0.0091, -0.0638], "angle_as_laid_between_film_shortest_in_plane_bond_and_face_shortest_repeat_degrees": 0.0, "k_mesh": [5, 2, 1], "crystals": ["Ti₂AlC is indexed in P63/mmc, with a = 3.049 Å, c = 13.687 Å, as DFT relaxed it. It started from the Materials Project's entry mp-12990, which PET-MAD relaxed first."], "structure_relaxed_by_PET_MAD": {"cell_angstrom": [[-4.574, 2.641, 0.0], [-6.099, -15.845, 0.0], [0.0, 0.0, 30.905]], "elements": ["Al", "Al", "Al", "Al", "Al", "Al", "Al", "Al", "Al", "Al", "Al", "Ti", "Ti", "Ti", "Ti", "Ti", "Ti", "Ti", "Ti", "Ti", "Ti", "Ti", "C", "C", "C", "C", "C", "C", "C", "C", "C", "C", "C", "Ti", "Ti", "Ti", "Ti", "Ti", "Ti", "Ti", "Ti", "Ti", "Ti", "Ti", "Al", "Al", "Al", "Al", "Al", "Al", "Al", "Al", "Al", "Al", "Al", "Ti", "Ti", "Ti", "Ti", "Ti", "Ti", "Ti", "Ti", "Ti", "Ti", "Ti", "C", "C", "C", "C", "C", "C", "C", "C", "C", "C", "C", "Ti", "Ti", "Ti", "Ti", "Ti", "Ti", "Ti", "Ti", "Ti", "Ti", "Ti", "Al", "Al", "Al", "Al", "Al", "Al", "Al", "Al", "Al", "Al", "Al", "Al", "Al", "Al", "Al", "Al", "Al", "Al", "Al", "Al", "Al", "Al", "Al", "Al", "Al", "Al", "Al", "Al", "Al", "Al", "Al", "Al", "Al", "Al", "Al", "Al", "Al", "Al", "Al", "Al", "Al", "Al", "Al", "Al", "Al", "Al", "Al", "Al"], "positions_angstrom": [[-6.099, -14.085, 5.5], [-4.574, -11.444, 5.5], [-7.624, -11.444, 5.5], [-7.624, -6.162, 5.5], [-6.099, -8.803, 5.5], [-6.099, -3.521, 5.5], [-4.574, -6.162, 5.5], [-4.574, -0.88, 5.5], [-3.05, -3.521, 5.5], [-3.05, 1.76, 5.5], [-1.525, -0.88, 5.5], [-9.149, -12.324, 7.73], [-7.624, -9.683, 7.73], [-6.099, -12.324, 7.73], [-6.099, -7.042, 7.73], [-4.575, -9.683, 7.73], [-4.575, -4.402, 7.73], [-3.05, -7.042, 7.73], [-3.05, -1.761, 7.73], [-6.099, -1.761, 7.73], [-1.525, 0.88, 7.73], [-4.575, 0.88, 7.73], [-7.624, -13.205, 8.892], [-6.099, -10.564, 8.892], [-9.149, -10.564, 8.892], [-4.574, -7.923, 8.892], [-7.624, -7.923, 8.892], [-3.05, -5.282, 8.892], [-6.099, -5.282, 8.892], [-1.525, -2.641, 8.892], [-4.574, -2.641, 8.892], [-0.0, -0.0, 8.892], [-3.05, -0.0, 8.892], [-6.099, -14.085, 10.03], [-4.574, -11.444, 10.03], [-7.624, -11.444, 10.03], [-7.624, -6.162, 10.03], [-6.099, -8.803, 10.03], [-6.099, -3.521, 10.03], [-4.574, -6.162, 10.03], [-4.574, -0.88, 10.03], [-3.049, -3.521, 10.03], [-3.049, 1.76, 10.03], [-1.525, -0.88, 10.03], [-9.145, -12.32, 12.312], [-7.622, -9.684, 12.315], [-6.099, -12.321, 12.312], [-6.101, -7.047, 12.31], [-4.577, -9.685, 12.311], [-4.578, -4.404, 12.303], [-3.055, -7.045, 12.305], [-3.051, -1.756, 12.301], [-6.102, -1.759, 12.301], [-1.524, 0.887, 12.307], [-4.573, 0.886, 12.305], [-6.09, -14.092, 14.592], [-4.563, -11.453, 14.599], [-7.624, -11.444, 14.603], [-7.617, -6.17, 14.588], [-6.102, -8.808, 14.601], [-6.1, -3.526, 14.57], [-4.58, -6.167, 14.582], [-4.577, -0.878, 14.57], [-3.054, -3.523, 14.567], [-9.149, -14.081, 14.588], [-1.522, -0.882, 14.575], [-7.627, -13.218, 15.742], [-6.092, -10.569, 15.751], [-9.14, -10.57, 15.745], [-4.567, -7.916, 15.737], [-7.618, -7.934, 15.743], [-3.046, -5.27, 15.717], [-6.102, -5.297, 15.726], [-1.52, -2.63, 15.714], [-4.586, -2.656, 15.712], [0.008, 0.002, 15.732], [-3.06, -0.014, 15.722], [-9.135, -12.308, 16.959], [-7.622, -9.691, 16.978], [-6.106, -12.341, 16.848], [-6.11, -7.069, 16.947], [-4.559, -9.664, 16.851], [-4.6, -4.433, 16.897], [-3.027, -7.002, 16.855], [-3.082, -1.8, 16.86], [-6.085, -1.718, 16.868], [-1.548, 0.839, 16.854], [-4.561, 0.912, 16.912], [-9.496, -10.194, 19.233], [-10.893, -12.438, 19.217], [-12.358, -14.665, 19.163], [-13.756, -17.042, 19.138], [-15.098, -19.609, 19.165], [-16.491, -22.234, 19.193], [-11.867, -8.962, 19.194], [-13.418, -11.493, 19.175], [-14.999, -13.959, 19.141], [-11.845, -19.006, 19.15], [-13.068, -21.395, 19.205], [-14.283, -23.743, 19.232], [-7.721, -9.664, 21.29], [-9.133, -12.065, 21.287], [-10.594, -14.452, 21.283], [-12.036, -16.85, 21.314], [-13.409, -19.288, 21.347], [-14.752, -21.743, 21.334], [-10.025, -8.336, 21.309], [-11.441, -10.749, 21.324], [-12.892, -13.14, 21.348], [-14.329, -15.539, 21.325], [-15.699, -17.976, 21.287], [-17.03, -20.436, 21.284], [-9.627, -10.178, 23.411], [-11.024, -12.599, 23.411], [-12.422, -15.02, 23.411], [-13.82, -17.441, 23.411], [-15.217, -19.862, 23.411], [-16.615, -22.282, 23.411], [-11.914, -8.858, 23.411], [-13.311, -11.279, 23.411], [-14.709, -13.699, 23.411], [-11.533, -18.761, 23.411], [-12.93, -21.182, 23.411], [-14.328, -23.603, 23.411], [-7.784, -9.628, 25.405], [-9.182, -12.049, 25.405], [-10.58, -14.47, 25.405], [-11.977, -16.89, 25.405], [-13.375, -19.311, 25.405], [-14.772, -21.732, 25.405], [-10.071, -8.308, 25.405], [-11.469, -10.728, 25.405], [-12.867, -13.149, 25.405], [-14.264, -15.57, 25.405], [-15.662, -17.991, 25.405], [-17.06, -20.412, 25.405]]}, "structure_relaxed_by_DFT": {"cell_angstrom": [[-4.574, 2.641, 0.0], [-6.099, -15.845, 0.0], [0.0, 0.0, 30.905]], "elements": ["Al", "Al", "Al", "Al", "Al", "Al", "Al", "Al", "Al", "Al", "Al", "Ti", "Ti", "Ti", "Ti", "Ti", "Ti", "Ti", "Ti", "Ti", "Ti", "Ti", "C", "C", "C", "C", "C", "C", "C", "C", "C", "C", "C", "Ti", "Ti", "Ti", "Ti", "Ti", "Ti", "Ti", "Ti", "Ti", "Ti", "Ti", "Al", "Al", "Al", "Al", "Al", "Al", "Al", "Al", "Al", "Al", "Al", "Ti", "Ti", "Ti", "Ti", "Ti", "Ti", "Ti", "Ti", "Ti", "Ti", "Ti", "C", "C", "C", "C", "C", "C", "C", "C", "C", "C", "C", "Ti", "Ti", "Ti", "Ti", "Ti", "Ti", "Ti", "Ti", "Ti", "Ti", "Ti", "Al", "Al", "Al", "Al", "Al", "Al", "Al", "Al", "Al", "Al", "Al", "Al", "Al", "Al", "Al", "Al", "Al", "Al", "Al", "Al", "Al", "Al", "Al", "Al", "Al", "Al", "Al", "Al", "Al", "Al", "Al", "Al", "Al", "Al", "Al", "Al", "Al", "Al", "Al", "Al", "Al", "Al", "Al", "Al", "Al", "Al", "Al", "Al"], "positions_angstrom": [[-6.099, -14.085, 5.5], [-4.574, -11.444, 5.5], [-7.624, -11.444, 5.5], [-7.624, -6.162, 5.5], [-6.099, -8.803, 5.5], [-6.099, -3.521, 5.5], [-4.574, -6.162, 5.5], [-4.574, -0.88, 5.5], [-3.05, -3.521, 5.5], [-3.05, 1.76, 5.5], [-1.525, -0.88, 5.5], [-9.149, -12.324, 7.73], [-7.624, -9.683, 7.73], [-6.099, -12.324, 7.73], [-6.099, -7.042, 7.73], [-4.575, -9.683, 7.73], [-4.575, -4.402, 7.73], [-3.05, -7.042, 7.73], [-3.05, -1.761, 7.73], [-6.099, -1.761, 7.73], [-1.525, 0.88, 7.73], [-4.575, 0.88, 7.73], [-7.624, -13.205, 8.892], [-6.099, -10.564, 8.892], [-9.149, -10.564, 8.892], [-4.574, -7.923, 8.892], [-7.624, -7.923, 8.892], [-3.05, -5.282, 8.892], [-6.099, -5.282, 8.892], [-1.525, -2.641, 8.892], [-4.574, -2.641, 8.892], [-0.0, -0.0, 8.892], [-3.05, -0.0, 8.892], [-6.099, -14.085, 10.03], [-4.574, -11.444, 10.03], [-7.624, -11.444, 10.03], [-7.624, -6.162, 10.03], [-6.099, -8.803, 10.03], [-6.099, -3.521, 10.03], [-4.574, -6.162, 10.03], [-4.574, -0.88, 10.03], [-3.049, -3.521, 10.03], [-3.049, 1.76, 10.03], [-1.525, -0.88, 10.03], [-9.151, -12.32, 12.313], [-7.628, -9.681, 12.315], [-6.107, -12.318, 12.315], [-6.104, -7.042, 12.312], [-4.584, -9.681, 12.314], [-4.579, -4.401, 12.308], [-3.058, -7.042, 12.31], [-3.054, -1.756, 12.307], [-6.105, -1.76, 12.306], [-1.53, 0.887, 12.31], [-4.577, 0.884, 12.308], [-6.103, -14.084, 14.588], [-4.577, -11.444, 14.593], [-7.641, -11.435, 14.596], [-7.629, -6.161, 14.586], [-6.117, -8.796, 14.595], [-6.109, -3.518, 14.575], [-4.591, -6.157, 14.584], [-4.587, -0.873, 14.575], [-3.063, -3.517, 14.574], [-9.163, -14.075, 14.586], [-1.533, -0.877, 14.577], [-7.643, -13.209, 15.74], [-6.111, -10.557, 15.745], [-9.155, -10.559, 15.744], [-4.581, -7.905, 15.738], [-7.634, -7.924, 15.743], [-3.055, -5.261, 15.725], [-6.116, -5.288, 15.731], [-1.53, -2.622, 15.723], [-4.596, -2.649, 15.722], [-0.004, 0.012, 15.733], [-3.072, -0.01, 15.726], [-9.152, -12.305, 16.922], [-7.636, -9.682, 16.931], [-6.123, -12.33, 16.84], [-6.123, -7.057, 16.917], [-4.58, -9.657, 16.84], [-4.608, -4.43, 16.882], [-3.042, -6.997, 16.848], [-3.09, -1.797, 16.858], [-6.09, -1.712, 16.862], [-1.56, 0.85, 16.845], [-4.569, 0.916, 16.888], [-9.52, -10.196, 19.202], [-10.916, -12.49, 19.193], [-12.334, -14.793, 19.164], [-13.744, -17.183, 19.144], [-15.125, -19.699, 19.155], [-16.525, -22.243, 19.17], [-11.878, -8.932, 19.173], [-13.377, -11.424, 19.158], [-14.877, -13.888, 19.147], [-11.706, -18.951, 19.158], [-13.002, -21.343, 19.192], [-14.284, -23.708, 19.203], [-7.748, -9.653, 21.224], [-9.155, -12.062, 21.228], [-10.57, -14.476, 21.234], [-11.988, -16.89, 21.256], [-13.379, -19.308, 21.27], [-14.761, -21.733, 21.276], [-10.047, -8.321, 21.275], [-11.458, -10.742, 21.275], [-12.869, -13.155, 21.272], [-14.275, -15.566, 21.261], [-15.661, -17.995, 21.238], [-17.042, -20.43, 21.232], [-9.628, -10.18, 23.312], [-11.025, -12.601, 23.312], [-12.423, -15.022, 23.312], [-13.82, -17.443, 23.312], [-15.218, -19.864, 23.312], [-16.616, -22.284, 23.312], [-11.914, -8.86, 23.312], [-13.312, -11.281, 23.312], [-14.71, -13.701, 23.312], [-11.533, -18.763, 23.312], [-12.931, -21.184, 23.312], [-14.329, -23.605, 23.312], [-7.785, -9.63, 25.306], [-9.183, -12.051, 25.306], [-10.58, -14.472, 25.306], [-11.978, -16.892, 25.306], [-13.376, -19.313, 25.306], [-14.773, -21.734, 25.306], [-10.072, -8.31, 25.306], [-11.47, -10.73, 25.306], [-12.867, -13.151, 25.306], [-14.265, -15.572, 25.306], [-15.663, -17.993, 25.306], [-17.06, -20.414, 25.306]]}, "work_of_adhesion_is_capped": "The calculated work to part is larger than the metal's own work of cohesion, so the work of adhesion is the latter. The work to part is the interface's, and a margin of under about 0.1 J/m² doesn't settle which would break first.", "notes_on_the_results": {"known_limit": "The work to part is the strained film's, while the metal's surface energy is the unstrained one. The contact angle, the cap on the work of adhesion and any interface energy therefore mix the two, and may be biased where the strain changes the film's area by over 5%, as it does in this cell. The size of that bias wasn't calculated. ", "warnings": ["By PET-MAD's energies of known phases, these two would react, by 0.09 eV an atom. This is their contact before any new phase has grown."]}, "run_times": ["search of a film's placings with PET-MAD (136 atoms): 73 s on 16 vCPUs (AMD EPYC).", "r²SCAN+rVV10 relaxation of a slab, 5 runs (48 to 136 atoms): 65 to 187 s each on 16 vCPUs (Intel Xeon)."]}